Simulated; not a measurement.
{"formula": "BiNiPuO6", "space_group": "P-31c", "property": "orbital make-up of the electronic states", "method": {"name": "r²SCAN+U (U = 2.4 eV on Ni and 1 eV on Pu), with Löwdin's projections of the states", "program": "dft", "known_error": "We haven't tested it with a U on an f shell, and without a U another choice of orbitals often changes a share by 10 to 60% of itself, and typically moves a centre by 0.1 eV, or by 0.3 for an early metal's d and 0.7 for a metal's p."}, "notes": ["The DFT code projects the states on free atoms' orbitals, made orthogonal by Löwdin's method, and our own script averages over energy, so counts and shares are approximate.", "A shell's centre is the mean energy of the middle 80% of its filled states, over all its element's atoms, and its marks are the means around their 10% and 90% points. Its count includes its share of the bonds, so a formally empty shell has one too.", "What a shell has below the lowest energy that is counted, as in the 2s bands of N, O and F, is left out, so its count can be short.", "Energies are from the valence-band top, and states are counted down to −12 eV, or −17 for Bi 6s. A shell may have gaps between its marks, so its centre is a mean and needn't be a level. Weight in a distant band can pull a mark far out, and the centre too.", "The U lowers the filled states of the shell that it acts on and raises the empty ones, so these figures depend on its size.", "In reality the 5f states of Pu are much changed by spin–orbit coupling and by correlation, which are left out, so their figures are only a rough guide.", "The shares of the highest filled and the lowest empty state are means over any states that are degenerate with them. Those within 0.3 eV can differ, since a flatter band nearby can outweigh that state.", "The rest of the states lies in shells that aren't named, such as most elements' outer s, or in no orbital, as between the atoms. Most metals' empty p shells aren't projected on, so their neighbours' counts and shares take in part of that weight.", "The d shell of Pu is wide enough to take in part of the neighbours' states, so its weight in the filled states can be too high.", "These states are calculated without spin–orbit coupling, which would split Bi 6p.", "The remaining notes are on the crystal's structure and ground state.", "The ground state's two gaps alone don't show whether spin–orbit coupling has inverted the bands.", "In our tests on oxides, the gap in r²SCAN with a U missed measured ones by 0.5 eV on average, and was about as often too wide as too narrow.", "With spin–orbit coupling a gap in r²SCAN+U is usually too narrow, unless the bands are inverted, so it needn't be nearer the real one than the gap without.", "r²SCAN+U can choose the wrong magnetic order, or give one to a crystal that really has none."], "caution": "The crystal's structure or ground state is in some doubt; see the notes after the results.", "values": {"filled_shells": {"Bi 6s": {"electrons_per_atom": 1.8, "centre_eV": -8.26, "lower_mark_eV": -10.9, "upper_mark_eV": -1.0}, "Bi 6p": {"electrons_per_atom": 1.1, "centre_eV": -4.34, "lower_mark_eV": -5.7, "upper_mark_eV": -1.7}, "Ni 3d": {"electrons_per_atom": 8.2, "centre_eV": -3.04, "lower_mark_eV": -5.5, "upper_mark_eV": -1.1}, "Pu 6d": {"electrons_per_atom": 1.6, "centre_eV": -4.37, "lower_mark_eV": -6.0, "upper_mark_eV": -2.2}, "Pu 5f": {"electrons_per_atom": 4.7, "centre_eV": -2.58, "lower_mark_eV": -4.2, "upper_mark_eV": -1.2}, "O 2p": {"electrons_per_atom": 4.7, "centre_eV": -3.05, "lower_mark_eV": -5.3, "upper_mark_eV": -1.1}}, "shares_within_0.3_eV_of_the_valence_band_top_percent": {"O 2p": 65, "Ni 3d": 12, "Bi 6s": 9, "Pu 5f": 6, "Pu 6d": 1, "Bi 6p": 1, "the rest": 5}, "shares_within_0.3_eV_of_the_conduction_band_bottom_percent": {"Pu 5f": 78, "O 2p": 16, "Bi 6p": 2, "Ni 3d": 1, "the rest": 3}, "shares_of_the_highest_filled_state_percent": {"O 2p": 65, "Ni 3d": 11, "Bi 6s": 11, "Pu 5f": 7, "Pu 6d": 1, "Bi 6p": 1, "the rest": 5}, "shares_of_the_lowest_empty_state_percent": {"Pu 5f": 83, "O 2p": 7, "Bi 6p": 5, "Ni 3d": 1, "the rest": 3}}, "structure": {"cell": {"a": 5.271, "c": 10.139}, "sites": [["Bi", "2b", 0, 0, 0], ["Ni", "2c", "1/3", "2/3", 0.25], ["Pu", "2d", "2/3", "1/3", 0.25], ["O", "12i", 0.0082, 0.36, 0.6393]], "relaxed_in": "r²SCAN+U (U = 2.4 eV on Ni and 1 eV on Pu)", "starting_structure": "a calculated one from the Alexandria database"}, "ground_state": {"method": "r²SCAN+U", "program": "dft", "energy_above_hull_meV_per_atom": 114, "magnetic_order": "antiferromagnetic"}, "notes_on_the_results": {"notes": ["The remaining notes are on the crystal's structure and ground state.", "The ground state's moments on plutonium are the spins alone, without the orbital moments that spin–orbit coupling brings. The real moments on plutonium, and their order, may be quite different, or they may vanish.", "The electrons with a U may settle in several states, and this is the lowest that a search found in this cell."]}, "run_times": {"this_property": ["r²SCAN+U single point with density of states (18 atoms, 108 k-points, 864-point k-mesh for the density of states, spin-polarised): 2.4 min on 16 vCPUs (Intel Xeon)."]}}